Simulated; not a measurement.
{"formula": "Ca2HgPb", "space_group": "Fm-3m", "property": "Bader charges", "method": {"name": "r²SCAN, with Bader's analysis of the density", "program": "our DFT code", "known_error": "In our tests on over 100 crystals, our DFT code's and VASP's mean charges of an element differed by 0.01 e in the median, and by about 0.3 e at most, in perchlorates, where our DFT code's match a calculation with all the electrons."}, "notes": ["A Bader charge is not an oxidation state: in a salt it's usually smaller, and in an alloy it also counts how the atoms share the space.", "Our own script averages the atoms' charges, and gives any maximum of the density on a bond between two like atoms of a non-metal or metalloid to those atoms.", "The values leave out spin–orbit coupling.", "The remaining notes are on the crystal's structure and ground state.", "Without spin–orbit coupling, the gap in r²SCAN of a compound of Pb, Bi or Po can be far wider than the real one, as it is in PbTe and Bi₂Te₃.", "With spin–orbit coupling a gap in r²SCAN is usually too narrow, so it needn't be nearer the real one than the gap without."], "structure": {"cell": {"a": 7.698}, "sites": [["Ca", "8c", 0.25, 0.25, 0.25], ["Hg", "4a", 0, 0, 0], ["Pb", "4b", 0.5, 0.5, 0.5]], "relaxed_in": "r²SCAN", "starting_structure": "a calculated one from the Materials Project"}, "values": {"mean_charges_e": {"Ca": 1.36, "Hg": -1.02, "Pb": -1.7}, "mean_basin_volumes_Å3": {"Ca": 15.5, "Hg": 37.0, "Pb": 46.0}}, "ground_state": {"method": "r²SCAN", "program": "our DFT code", "energy_above_hull_meV_per_atom": 0, "magnetic_order": "none"}, "run_times": {"this_property": ["Our DFT code, r²SCAN single point with Bader charges (4 atoms, 7×7×7 k-mesh): 6 s on 4 vCPUs (Intel Xeon)."]}}